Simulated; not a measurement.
{"material": "amorphous Mg₀.₈Hf₀.₂O₁.₂ on Si", "family": "amorphous insulators on silicon, germanium and other cubic channels", "design": {"channel": "Si", "host": "Mg", "guest": "Hf", "share": 0.2, "nitrogen": 0}, "what": "one periodic stack of amorphous Mg₀.₈Hf₀.₂O₁.₂ and Si(001), with two interfaces", "formula": "Hf12Mg48O88Si88", "method": "A stack is periodic, with two abrupt interfaces on Si(001), and has no native oxide, interlayer, hydrogen or fixed charge. The insulator has just enough extra anions to take the electrons of the faces' cut bonds. The insulator was melted and quenched between the faces by the learned potential PET-MAD, with every mass set to 25 u, under restraints that keep the channel whole, its back bonds free of anions, the anions apart and the film unpolarised. Then r²SCAN relaxed it for up to about eight steps at one k-point, with the channel's inner planes held, and lined up the two sides by the potentials at their atoms. The insulator's edges are medians over 6 cells of the glass alone, which PET-MAD quenched and r²SCAN relaxed. They are from PBE0 with 1/ε∞ of exact exchange, in one snapshot of PET-MAD's zero-point and 300 K vibrations. The channel's edges are HSE06's at r²SCAN's lattice, with the valence edge raised as spin–orbit coupling raises r²SCAN's. The code is our DFT code, but for the channel's lattice and spin–orbit shift and the glass's ε∞, which are VASP's.", "check_against_measurements": {"summary": "This method failed its check, against internal photoemission from one group on 12 channels and photoemission from seven groups on silicon. Between channels, a change in the insulator's conduction edge over the channel's valence edge was 0.68 eV off (root mean square), where 0.5 was allowed and predicting no change gives 0.70. A change of insulator was 0.69 eV off for electrons, against 0.64, and 0.87 for holes, against 0.92. Without silica, both were about twice as far off as predicting no change. Against internal photoemission, the conduction edges of insulators other than silica lay 0.5 eV too low on silicon, on average, and 0.5 eV too high on germanium. Barriers for holes were 0.7 eV too high on average, and Al₂O₃'s and HfO₂'s on silicon 0.9 to 2.3 eV too high. Nine of the alloy channels weren't compared, SiGe among them. The channel's gap, which the barrier for electrons subtracts, is unchecked, as are the density, the permittivity and the bonds.", "properties": {}}, "caveats": ["The potential feels no long-range field, and it sets where the ions near the interface end up, and so the interface's dipole. Melting eight pairs again in r²SCAN moved their mean barriers by up to 0.7 eV, and the standard errors leave that out.", "A stack has a gap if r²SCAN gives it over 0.3 eV at its one k-point. The others are averaged in, and the mean is unsound if they are the majority.", "By our own rule, a cell is partly crystallised if its cations' strongest Bragg peak is over half a perfect crystal's. Glassy ones have 0.15 to 0.4 of it, and some lie between.", "The hybrid's gaps of these glasses can miss those of real films by about 2 eV either way. Silica's is 9.9 eV against a measured 8.9 (Afanas'ev and Stesmans, 2000)."], "against_photoemission": "This very pair wasn't compared. In the check's MgO on Si, the insulator's conduction edge over the channel's valence edge is 0.80 eV below one group's measured value, and the barrier for holes is 0.31 eV above what follows from that group's gap of the insulator. This design may miss by another amount.", "this_stack": {"electron_barrier_ev": 1.329, "hole_barrier_ev": 3.492, "r2scan_gap_at_one_k_point_ev": 1.208}, "mean_of_all_stacks": {"electron_barrier_ev": 1.344, "hole_barrier_ev": 3.477, "percent_with_a_gap": 100.0}, "partly_crystallised": false, "strongest_bragg_peak_of_the_cations": 0.284, "mean_atom_of_the_channel_faces": {"bonds_to_insulator_anions": 2.0, "bonds_to_insulator_cations": 0.062, "bonds_along_the_face": 0.0, "share_with_under_four_bonds": 0.0}, "largest_force_left_ev_angstrom": 0.463, "quench_ps": 14.1, "structure_from_learned_potential": {"lattice_angstrom": [[10.88, 0.0, 0.0], [0.0, 10.88, 0.0], [0.0, 0.0, 31.005]], "sites_fractional": [["Si", 0.0172, 0.0268, 0.4443], ["Si", 0.2323, 0.2274, 0.4389], ["Si", 0.0254, 0.5284, 0.4368], ["Si", 0.2404, 0.7282, 0.4376], ["Si", 0.529, 0.026, 0.4403], ["Si", 0.7363, 0.2392, 0.4337], ["Si", 0.5341, 0.5302, 0.4393], ["Si", 0.7565, 0.7324, 0.4435], ["Si", 0.1298, 0.3758, 0.3966], ["Si", 0.3808, 0.1258, 0.3959], ["Si", 0.1281, 0.8814, 0.3994], ["Si", 0.3822, 0.6239, 0.3944], ["Si", 0.6274, 0.3832, 0.3935], ["Si", 0.8817, 0.1257, 0.395], ["Si", 0.6388, 0.8776, 0.3995], ["Si", 0.8813, 0.6285, 0.3933], ["Si", 0.002, 0.2548, 0.3514], ["Si", 0.2531, 0.0005, 0.3524], ["Si", 0.0053, 0.7583, 0.3518], ["Si", 0.2543, 0.4993, 0.3512], ["Si", 0.4997, 0.2543, 0.3512], ["Si", 0.7545, 0.0001, 0.3518], ["Si", 0.5062, 0.7569, 0.3528], ["Si", 0.7551, 0.5032, 0.35], ["Si", 0.125, 0.125, 0.307], ["Si", 0.375, 0.375, 0.307], ["Si", 0.125, 0.625, 0.307], ["Si", 0.375, 0.875, 0.307], ["Si", 0.625, 0.125, 0.307], ["Si", 0.875, 0.375, 0.307], ["Si", 0.625, 0.625, 0.307], ["Si", 0.875, 0.875, 0.307], ["Si", 0.0, 0.0, 0.2632], ["Si", 0.25, 0.25, 0.2632], ["Si", 0.0, 0.5, 0.2632], ["Si", 0.25, 0.75, 0.2632], ["Si", 0.5, 0.0, 0.2632], ["Si", 0.75, 0.25, 0.2632], ["Si", 0.5, 0.5, 0.2632], ["Si", 0.75, 0.75, 0.2632], ["Si", 0.125, 0.375, 0.2193], ["Si", 0.375, 0.125, 0.2193], ["Si", 0.125, 0.875, 0.2193], ["Si", 0.375, 0.625, 0.2193], ["Si", 0.625, 0.375, 0.2193], ["Si", 0.875, 0.125, 0.2193], ["Si", 0.625, 0.875, 0.2193], ["Si", 0.875, 0.625, 0.2193], ["Si", 0.0, 0.25, 0.1754], ["Si", 0.25, 0.0, 0.1754], ["Si", 0.0, 0.75, 0.1754], ["Si", 0.25, 0.5, 0.1754], ["Si", 0.5, 0.25, 0.1754], ["Si", 0.75, 0.0, 0.1754], ["Si", 0.5, 0.75, 0.1754], ["Si", 0.75, 0.5, 0.1754], ["Si", 0.125, 0.125, 0.1316], ["Si", 0.375, 0.375, 0.1316], ["Si", 0.125, 0.625, 0.1316], ["Si", 0.375, 0.875, 0.1316], ["Si", 0.625, 0.125, 0.1316], ["Si", 0.875, 0.375, 0.1316], ["Si", 0.625, 0.625, 0.1316], ["Si", 0.875, 0.875, 0.1316], ["Si", 0.0022, 0.0007, 0.0875], ["Si", 0.2548, 0.2485, 0.0875], ["Si", 0.0038, 0.4962, 0.0863], ["Si", 0.2559, 0.7451, 0.0872], ["Si", 0.5061, 0.9968, 0.086], ["Si", 0.7542, 0.2478, 0.0849], ["Si", 0.5031, 0.4948, 0.0885], ["Si", 0.7503, 0.7514, 0.0878], ["Si", 0.1358, 0.3741, 0.0416], ["Si", 0.3886, 0.1307, 0.0435], ["Si", 0.1367, 0.8786, 0.0457], ["Si", 0.3798, 0.6141, 0.0434], ["Si", 0.6268, 0.3762, 0.0421], ["Si", 0.8819, 0.1213, 0.0395], ["Si", 0.6337, 0.8754, 0.0398], ["Si", 0.8814, 0.6303, 0.0452], ["Si", 0.0375, 0.2241, 0.9993], ["Si", 0.2515, 0.0168, 0.0021], ["Si", 0.0012, 0.7673, 0.0033], ["Si", 0.2794, 0.4751, 0.9942], ["Si", 0.4918, 0.2686, 0.9952], ["Si", 0.7883, 0.9715, 0.9931], ["Si", 0.5183, 0.7248, 0.0013], ["Si", 0.7338, 0.5282, 0.0031], ["O", 0.8424, 0.8817, 0.6788], ["O", 0.1785, 0.7234, 0.8002], ["O", 0.4646, 0.6212, 0.6432], ["O", 0.0729, 0.0733, 0.5874], ["Mg", 0.8001, 0.7074, 0.6937], ["Hf", 0.8702, 0.3927, 0.5281], ["O", 0.0601, 0.3474, 0.6365], ["O", 0.8567, 0.1169, 0.6391], ["O", 0.4609, 0.3778, 0.6376], ["O", 0.7505, 0.5154, 0.5463], ["O", 0.6496, 0.9052, 0.7558], ["Mg", 0.1039, 0.7033, 0.6043], ["O", 0.8537, 0.7367, 0.8962], ["Mg", 0.6797, 0.1843, 0.5198], ["O", 0.5671, 0.9871, 0.8872], ["O", 0.6396, 0.6356, 0.4568], ["Mg", 0.3575, 0.2206, 0.845], ["O", 0.0534, 0.0814, 0.6855], ["O", 0.381, 0.3671, 0.9842], ["Hf", 0.8059, 0.9321, 0.7922], ["Mg", 0.507, 0.6788, 0.8428], ["O", 0.0781, 0.7052, 0.9648], ["O", 0.7487, 0.0104, 0.9455], ["O", 0.3036, 0.9826, 0.9538], ["O", 0.304, 0.3599, 0.5698], ["O", 0.785, 0.2966, 0.4796], ["Mg", 0.7122, 0.1309, 0.6017], ["O", 0.4568, 0.1613, 0.7343], ["Hf", 0.9597, 0.9587, 0.6362], ["Mg", 0.886, 0.1699, 0.7056], ["Mg", 0.5646, 0.5088, 0.7624], ["Hf", 0.417, 0.2291, 0.6], ["O", 0.9931, 0.4674, 0.893], ["Mg", 0.9635, 0.2239, 0.5978], ["Mg", 0.6308, 0.4023, 0.8446], ["Mg", 0.5164, 0.7729, 0.7344], ["Mg", 0.092, 0.3255, 0.7725], ["Mg", 0.3179, 0.0625, 0.7688], ["Mg", 0.1662, 0.2119, 0.665], ["Mg", 0.0093, 0.6386, 0.9108], ["Mg", 0.9926, 0.8679, 0.8743], ["Hf", 0.5785, 0.2813, 0.6869], ["Mg", 0.4162, 0.3493, 0.5144], ["O", 0.133, 0.8598, 0.6372], ["O", 0.9286, 0.582, 0.7132], ["O", 0.4389, 0.8121, 0.7969], ["O", 0.1407, 0.1156, 0.9841], ["O", 0.4344, 0.7632, 0.9606], ["O", 0.2171, 0.2343, 0.8847], ["Mg", 0.2571, 0.7056, 0.9297], ["O", 0.4981, 0.4812, 0.4867], ["O", 0.7766, 0.301, 0.8752], ["O", 0.2803, 0.2821, 0.4841], ["Mg", 0.8429, 0.1626, 0.8409], ["Mg", 0.7663, 0.8858, 0.5367], ["Mg", 0.1228, 0.454, 0.5836], ["Hf", 0.0221, 0.653, 0.7703], ["Mg", 0.6142, 0.548, 0.6711], ["Hf", 0.5426, 0.95, 0.8222], ["O", 0.6488, 0.6371, 0.7274], ["O", 0.3208, 0.7548, 0.4802], ["O", 0.6626, 0.0277, 0.5519], ["Mg", 0.8712, 0.361, 0.9254], ["Hf", 0.0695, 0.4587, 0.6905], ["Mg", 0.032, 0.9476, 0.5432], ["O", 0.7104, 0.4012, 0.6844], ["Hf", 0.5499, 0.7612, 0.614], ["O", 0.1729, 0.5915, 0.6625], ["O", 0.8927, 0.5414, 0.8014], ["O", 0.7895, 0.4869, 0.9565], ["O", 0.2749, 0.9573, 0.7167], ["Mg", 0.8066, 0.6486, 0.5861], ["Mg", 0.4178, 0.0279, 0.6827], ["Mg", 0.2397, 0.9957, 0.6038], ["O", 0.8048, 0.2505, 0.5645], ["O", 0.3112, 0.1247, 0.6438], ["O", 0.9565, 0.9887, 0.4895], ["O", 0.897, 0.8664, 0.9859], ["O", 0.9806, 0.5945, 0.5748], ["O", 0.5271, 0.2419, 0.5472], ["Mg", 0.192, 0.2214, 0.5376], ["O", 0.4668, 0.6378, 0.5585], ["Mg", 0.3064, 0.6166, 0.7775], ["Hf", 0.2438, 0.8545, 0.8397], ["O", 0.2368, 0.6016, 0.5772], ["Mg", 0.6067, 0.1691, 0.8968], ["Mg", 0.7229, 0.6208, 0.9205], ["O", 0.6675, 0.7571, 0.5625], ["Mg", 0.4416, 0.9061, 0.9228], ["O", 0.1312, 0.7496, 0.8827], ["O", 0.6733, 0.8192, 0.8376], ["O", 0.9018, 0.8775, 0.5812], ["Mg", 0.6123, 0.6095, 0.5236], ["Mg", 0.3522, 0.5251, 0.6851], ["Hf", 0.3142, 0.7398, 0.5436], ["O", 0.7109, 0.6702, 0.6393], ["O", 0.3217, 0.1031, 0.5593], ["O", 0.2196, 0.3481, 0.7027], ["O", 0.127, 0.1281, 0.4564], ["O", 0.9122, 0.7835, 0.8017], ["O", 0.9622, 0.5049, 0.4837], ["O", 0.7002, 0.1594, 0.7164], ["O", 0.5407, 0.8871, 0.6687], ["O", 0.4466, 0.5439, 0.807], ["O", 0.528, 0.2551, 0.8459], ["Mg", 0.6887, 0.9765, 0.6971], ["Mg", 0.1396, 0.3772, 0.914], ["O", 0.2341, 0.5179, 0.9458], ["O", 0.0099, 0.2807, 0.9517], ["Mg", 0.8155, 0.4437, 0.7411], ["O", 0.6338, 0.1379, 0.4547], ["O", 0.04, 0.3263, 0.5483], ["O", 0.1226, 0.6387, 0.4546], ["O", 0.1309, 0.7976, 0.5422], ["Mg", 0.1258, 0.1339, 0.8339], ["O", 0.3768, 0.7846, 0.8793], ["Mg", 0.4763, 0.0117, 0.5426], ["Mg", 0.7413, 0.9104, 0.8928], ["O", 0.2489, 0.2334, 0.7901], ["O", 0.6819, 0.3804, 0.7819], ["O", 0.1357, 0.9859, 0.8741], ["O", 0.3993, 0.8687, 0.5816], ["O", 0.3741, 0.0316, 0.829], ["O", 0.9605, 0.3294, 0.7264], ["O", 0.474, 0.9737, 0.4834], ["O", 0.6546, 0.5754, 0.8651], ["Mg", 0.347, 0.3089, 0.7442], ["O", 0.4716, 0.416, 0.7198], ["O", 0.9155, 0.031, 0.755], ["O", 0.1375, 0.5065, 0.7589], ["O", 0.9912, 0.2523, 0.8206], ["O", 0.8292, 0.7617, 0.4886], ["O", 0.6345, 0.6355, 0.981], ["Mg", 0.1904, 0.0905, 0.9207], ["Hf", 0.0872, 0.9615, 0.7345], ["Mg", 0.9156, 0.4056, 0.8409], ["Mg", 0.3919, 0.5127, 0.5961], ["Mg", 0.7929, 0.6724, 0.8357], ["O", 0.3581, 0.6759, 0.7212], ["O", 0.6897, 0.0796, 0.8126], ["O", 0.5635, 0.1539, 0.6379], ["O", 0.8702, 0.9874, 0.8543], ["Mg", 0.6185, 0.2087, 0.7773], ["O", 0.5498, 0.2163, 0.9522], ["Mg", 0.2245, 0.7644, 0.6896], ["O", 0.158, 0.9907, 0.7922], ["O", 0.0682, 0.7857, 0.7246], ["Mg", 0.0015, 0.6741, 0.5147]]}, "structure_after_r2scan": {"lattice_angstrom": [[10.88, 0.0, 0.0], [0.0, 10.88, 0.0], [0.0, 0.0, 31.005]], "sites_fractional": [["Si", 0.0135, 0.0279, 0.4438], ["Si", 0.2225, 0.2343, 0.4385], ["Si", 0.0082, 0.5244, 0.438], ["Si", 0.2253, 0.7248, 0.4386], ["Si", 0.5164, 0.0237, 0.4394], ["Si", 0.7231, 0.2372, 0.4358], ["Si", 0.5237, 0.5233, 0.4354], ["Si", 0.7336, 0.7332, 0.4439], ["Si", 0.1173, 0.3767, 0.396], ["Si", 0.372, 0.1288, 0.3964], ["Si", 0.122, 0.8809, 0.3995], ["Si", 0.3713, 0.6248, 0.3948], ["Si", 0.6245, 0.3801, 0.3919], ["Si", 0.8737, 0.1272, 0.3967], ["Si", 0.6287, 0.8793, 0.3986], ["Si", 0.8699, 0.6315, 0.3949], ["Si", 0.9964, 0.251, 0.3511], ["Si", 0.2498, 0.9989, 0.3524], ["Si", 0.0007, 0.7556, 0.3522], ["Si", 0.2487, 0.4972, 0.3512], ["Si", 0.4963, 0.2511, 0.3507], ["Si", 0.7518, 0.9991, 0.3519], ["Si", 0.5011, 0.7535, 0.3525], ["Si", 0.7532, 0.502, 0.3498], ["Si", 0.125, 0.125, 0.307], ["Si", 0.375, 0.375, 0.307], ["Si", 0.125, 0.625, 0.307], ["Si", 0.375, 0.875, 0.307], ["Si", 0.625, 0.125, 0.307], ["Si", 0.875, 0.375, 0.307], ["Si", 0.625, 0.625, 0.307], ["Si", 0.875, 0.875, 0.307], ["Si", 0.0, 0.0, 0.2632], ["Si", 0.25, 0.25, 0.2632], ["Si", 0.0, 0.5, 0.2632], ["Si", 0.25, 0.75, 0.2632], ["Si", 0.5, 0.0, 0.2632], ["Si", 0.75, 0.25, 0.2632], ["Si", 0.5, 0.5, 0.2632], ["Si", 0.75, 0.75, 0.2632], ["Si", 0.125, 0.375, 0.2193], ["Si", 0.375, 0.125, 0.2193], ["Si", 0.125, 0.875, 0.2193], ["Si", 0.375, 0.625, 0.2193], ["Si", 0.625, 0.375, 0.2193], ["Si", 0.875, 0.125, 0.2193], ["Si", 0.625, 0.875, 0.2193], ["Si", 0.875, 0.625, 0.2193], ["Si", 0.0, 0.25, 0.1754], ["Si", 0.25, 0.0, 0.1754], ["Si", 0.0, 0.75, 0.1754], ["Si", 0.25, 0.5, 0.1754], ["Si", 0.5, 0.25, 0.1754], ["Si", 0.75, 0.0, 0.1754], ["Si", 0.5, 0.75, 0.1754], ["Si", 0.75, 0.5, 0.1754], ["Si", 0.125, 0.125, 0.1316], ["Si", 0.375, 0.375, 0.1316], ["Si", 0.125, 0.625, 0.1316], ["Si", 0.375, 0.875, 0.1316], ["Si", 0.625, 0.125, 0.1316], ["Si", 0.875, 0.375, 0.1316], ["Si", 0.625, 0.625, 0.1316], ["Si", 0.875, 0.875, 0.1316], ["Si", 0.9997, 0.9989, 0.0878], ["Si", 0.2532, 0.2487, 0.0881], ["Si", 0.0045, 0.4963, 0.0874], ["Si", 0.254, 0.7454, 0.0869], ["Si", 0.5048, 0.9983, 0.0862], ["Si", 0.7528, 0.2455, 0.0863], ["Si", 0.4996, 0.5007, 0.0862], ["Si", 0.7486, 0.7516, 0.0888], ["Si", 0.1318, 0.3725, 0.0425], ["Si", 0.3831, 0.1291, 0.0438], ["Si", 0.1284, 0.8723, 0.0457], ["Si", 0.3725, 0.6235, 0.0384], ["Si", 0.6274, 0.3714, 0.0436], ["Si", 0.8738, 0.1162, 0.0407], ["Si", 0.635, 0.878, 0.0408], ["Si", 0.8771, 0.6264, 0.0476], ["Si", 0.0249, 0.2229, 0.0027], ["Si", 0.2389, 0.0163, 0.0052], ["Si", 0.9883, 0.7603, 0.0042], ["Si", 0.2731, 0.4695, 0.994], ["Si", 0.489, 0.2686, 0.9975], ["Si", 0.7837, 0.9684, 0.992], ["Si", 0.5284, 0.732, 1.0], ["Si", 0.7376, 0.5198, 0.0047], ["O", 0.7776, 0.8775, 0.6824], ["O", 0.1106, 0.711, 0.8032], ["O", 0.4119, 0.6175, 0.6427], ["O", 0.0152, 0.0457, 0.5905], ["Mg", 0.742, 0.7045, 0.7018], ["Hf", 0.8345, 0.3966, 0.532], ["O", 0.0096, 0.3267, 0.6381], ["O", 0.8053, 0.1021, 0.638], ["O", 0.3941, 0.3643, 0.6405], ["O", 0.7057, 0.5175, 0.5454], ["O", 0.5734, 0.9101, 0.7599], ["Mg", 0.0431, 0.6899, 0.6015], ["O", 0.7917, 0.7326, 0.8999], ["Mg", 0.6327, 0.1912, 0.5213], ["O", 0.518, 0.9853, 0.8899], ["O", 0.6178, 0.6354, 0.4551], ["Mg", 0.3152, 0.2272, 0.8472], ["O", 0.9923, 0.0565, 0.6876], ["O", 0.3818, 0.3693, 0.9841], ["Hf", 0.7447, 0.9215, 0.7942], ["Mg", 0.4447, 0.6696, 0.8472], ["O", 0.0416, 0.6803, 0.9648], ["O", 0.7432, 0.9993, 0.9435], ["O", 0.2853, 0.9712, 0.9574], ["O", 0.2505, 0.3482, 0.5708], ["O", 0.7601, 0.2967, 0.4824], ["Mg", 0.6601, 0.1368, 0.6034], ["O", 0.4025, 0.1632, 0.734], ["Hf", 0.9025, 0.9417, 0.6388], ["Mg", 0.8293, 0.1504, 0.7064], ["Mg", 0.5033, 0.5016, 0.7656], ["Hf", 0.3639, 0.2172, 0.5985], ["O", 0.9656, 0.4535, 0.8947], ["Mg", 0.9179, 0.2055, 0.5964], ["Mg", 0.5986, 0.3942, 0.8476], ["Mg", 0.449, 0.7667, 0.7436], ["Mg", 0.0403, 0.3002, 0.7711], ["Mg", 0.2621, 0.0613, 0.7738], ["Mg", 0.1079, 0.1839, 0.6667], ["Mg", 0.9328, 0.621, 0.9146], ["Mg", 0.9351, 0.8771, 0.8931], ["Hf", 0.5113, 0.2763, 0.6876], ["Mg", 0.3806, 0.38, 0.5189], ["O", 0.0754, 0.8374, 0.638], ["O", 0.8675, 0.5633, 0.7159], ["O", 0.3672, 0.8121, 0.806], ["O", 0.1308, 0.1174, 0.9868], ["O", 0.5175, 0.7669, 0.9486], ["O", 0.1801, 0.2261, 0.8888], ["Mg", 0.1824, 0.6736, 0.9243], ["O", 0.4903, 0.4625, 0.4808], ["O", 0.7444, 0.2929, 0.876], ["O", 0.2612, 0.2969, 0.4836], ["Mg", 0.8003, 0.1476, 0.8415], ["Mg", 0.7033, 0.8758, 0.5408], ["Mg", 0.0791, 0.4323, 0.5867], ["Hf", 0.9578, 0.6346, 0.7721], ["Mg", 0.5599, 0.5478, 0.6743], ["Hf", 0.4859, 0.9501, 0.8253], ["O", 0.5814, 0.6362, 0.7306], ["O", 0.2913, 0.7563, 0.4839], ["O", 0.6133, 0.028, 0.5543], ["Mg", 0.8394, 0.3494, 0.9273], ["Hf", 0.012, 0.4345, 0.6933], ["Mg", 0.9795, 0.9249, 0.5441], ["O", 0.6445, 0.3961, 0.6854], ["Hf", 0.5005, 0.7644, 0.6209], ["O", 0.1232, 0.5651, 0.6685], ["O", 0.8458, 0.5335, 0.811], ["O", 0.7807, 0.4982, 0.9544], ["O", 0.2148, 0.9676, 0.7215], ["Mg", 0.7522, 0.6462, 0.5882], ["Mg", 0.3546, 0.025, 0.6856], ["Mg", 0.1869, 0.9803, 0.6023], ["O", 0.7587, 0.2554, 0.567], ["O", 0.2549, 0.1089, 0.642], ["O", 0.952, 0.9848, 0.4878], ["O", 0.8974, 0.8674, 0.9833], ["O", 0.9262, 0.5682, 0.5747], ["O", 0.4813, 0.2524, 0.5496], ["Mg", 0.1575, 0.2198, 0.5303], ["O", 0.4003, 0.5837, 0.5491], ["Mg", 0.2385, 0.608, 0.7781], ["Hf", 0.1763, 0.8389, 0.8437], ["O", 0.1828, 0.5874, 0.584], ["Mg", 0.5655, 0.1657, 0.8974], ["Mg", 0.6536, 0.6271, 0.925], ["O", 0.5975, 0.7485, 0.5644], ["Mg", 0.4049, 0.8836, 0.9234], ["O", 0.0566, 0.7416, 0.8838], ["O", 0.6116, 0.8116, 0.84], ["O", 0.8462, 0.8459, 0.5829], ["Mg", 0.563, 0.5987, 0.5222], ["Mg", 0.301, 0.5349, 0.6871], ["Hf", 0.2653, 0.7133, 0.5453], ["O", 0.6586, 0.6702, 0.6433], ["O", 0.2757, 0.0879, 0.5572], ["O", 0.1403, 0.305, 0.7113], ["O", 0.1198, 0.1326, 0.4575], ["O", 0.8169, 0.7573, 0.7867], ["O", 0.9372, 0.5013, 0.4842], ["O", 0.6448, 0.1534, 0.7165], ["O", 0.4818, 0.8904, 0.6694], ["O", 0.3821, 0.5474, 0.8073], ["O", 0.4825, 0.2631, 0.8537], ["Mg", 0.6248, 0.9725, 0.7003], ["Mg", 0.1078, 0.3684, 0.9178], ["O", 0.2158, 0.502, 0.9463], ["O", 0.9814, 0.2771, 0.9564], ["Mg", 0.7522, 0.421, 0.7384], ["O", 0.6185, 0.1353, 0.4552], ["O", 0.0, 0.309, 0.5483], ["O", 0.112, 0.6286, 0.4536], ["O", 0.0796, 0.7737, 0.5427], ["Mg", 0.0868, 0.127, 0.8399], ["O", 0.3077, 0.7642, 0.8881], ["Mg", 0.4287, 0.9915, 0.5405], ["Mg", 0.6812, 0.8933, 0.8959], ["O", 0.2014, 0.2286, 0.7946], ["O", 0.6237, 0.3738, 0.7821], ["O", 0.0879, 0.9791, 0.8823], ["O", 0.3485, 0.8441, 0.5819], ["O", 0.3291, 0.0436, 0.8324], ["O", 0.895, 0.3112, 0.7282], ["O", 0.4624, 0.9638, 0.4817], ["O", 0.5966, 0.5677, 0.8684], ["Mg", 0.2869, 0.3043, 0.7459], ["O", 0.4047, 0.4181, 0.7214], ["O", 0.8604, 0.0217, 0.7594], ["O", 0.0796, 0.4911, 0.7597], ["O", 0.9495, 0.2348, 0.8222], ["O", 0.7916, 0.7644, 0.4919], ["O", 0.627, 0.6181, 0.9915], ["Mg", 0.1705, 0.0803, 0.9238], ["Hf", 0.0327, 0.9495, 0.7401], ["Mg", 0.8862, 0.3908, 0.8439], ["Mg", 0.3367, 0.4974, 0.5998], ["Mg", 0.7322, 0.6649, 0.8382], ["O", 0.2946, 0.6818, 0.7235], ["O", 0.6366, 0.0785, 0.8161], ["O", 0.5087, 0.151, 0.6382], ["O", 0.8193, 0.9662, 0.8539], ["Mg", 0.5729, 0.1994, 0.7757], ["O", 0.5537, 0.215, 0.956], ["Mg", 0.1524, 0.7435, 0.689], ["O", 0.1059, 0.9775, 0.7989], ["O", 0.0106, 0.7764, 0.727], ["Mg", 0.9459, 0.6648, 0.5161]]}, "definitions": "The barrier for holes is the channel's valence edge less the insulator's, and that for electrons is the insulator's conduction edge less the channel's. By our own rule, the glass's valence edge passes over one filled level for every 20 anions, which in oxides usually puts it 0.2 to 0.7 eV under the highest, and with nitrogen can put it further. Its conduction edge passes over up to as many empty levels that are spread over fewer than ten atoms.", "run_times": ["r²SCAN and HSE06 on the channel's crystal in our DFT code (8 atoms): 26 s on 16 vCPUs (Intel Xeon).", "melt, quench and vibrations of the glass with PET-MAD, 6 runs (121 atoms): 2,111 to 2,794 s each on 4 vCPUs (AMD EPYC).", "r²SCAN relaxation of the glass in our DFT code, 6 runs (121 atoms): 128 to 686 s each on 16 vCPUs (AMD EPYC, Intel Xeon).", "levels of the glass in our DFT code, once with HSE06 and twice with dielectric-dependent PBE0, 6 runs (121 atoms): 360 to 688 s each on 16 vCPUs (AMD EPYC, Intel Xeon).", "melt and quench of the insulator on the channel with PET-MAD, 10 runs (236 atoms): 1,014 to 1,491 s each on 16 vCPUs (AMD EPYC).", "r²SCAN relaxation of the stack in our DFT code, 10 runs (236 atoms): 115 to 279 s each on 16 vCPUs (AMD EPYC, Intel Xeon)."]}